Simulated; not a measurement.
{"formula": "Ti6CrIr5", "space_group": "Cmmm", "property": "optical response and colour of a metal", "method": {"name": "r²SCAN", "program": "dft", "known_error": "In our tests on 21 metals, its reflectance near 633 nm missed the measured one by 4 percentage points in the median, but by 19 to 28 in copper, TiN and AuAl₂, and in an earlier test by 38 in VN."}, "notes": ["The spectrum is that of independent particles, without local fields or spin–orbit coupling. The free electrons' damping isn't calculated, but taken as 0.1 eV. The transitions between bands are smeared by 0.1 eV, and their lifetimes, which would smooth peaks and dips, are left out.", "A reflectance is a flat surface's at normal incidence, and the colour is that of its mirror reflection in daylight. They and ε are means over polarisations. The film is free-standing and has that mean ε, and the sunlight is AM1.5G. The sphere is far smaller than the wavelength, and a value for a range is a mean over photon energy.", "The lowest plasmon is taken as the first energy at which ε₁ rises through zero with an ε₂ under 2, or under 5 if that zero is sharp. The strongest peak of energy loss can lie far higher. Over 8 eV ε₁ often grazes zero, so the plasmon can be many eV wide, and another zero could have counted. Its energy hasn't been tested against measurement.", "The remaining notes are on the crystal's structure and ground state.", "r²SCAN puts the magnetic metals Cr, Fe and Co too low in energy beside many of their compounds, so one that has been made can seem unstable, most of all where that element is among its competing phases."], "values": {"unscreened_plasma_energy_of_free_electrons_eV": 4.31, "least_unscreened_plasma_energy_over_polarisations_eV": 3.32, "polarisation_of_plasmon_and_onset": "along c", "lowest_plasmon_eV": 13.3, "interband_onset_eV": null, "reflectance_percent": {"450 nm": 53, "550 nm": 59, "633 nm": 59, "650 nm": 58}, "permittivity_at_633_nm": {"ε1": 9.8, "ε2": 36}, "interband_ε2": {"0.5 eV": 44, "0.75 eV": 28, "1 eV": 28, "1.25 eV": 29, "1.5 eV": 28, "2 eV": 36, "3 eV": 19, "5 eV": 14}, "colour_CIELAB": {"L*": 81, "a*": -1, "b*": 6, "C*": 6}, "sunlight_absorbed_by_an_opaque_piece_percent": 42, "daylight_through_a_10_nm_film_percent": 14, "width_of_hyperbolic_range_eV": 0.0, "absorption_of_a_small_sphere_in_water_um2_per_um3": {"400 to 700 nm": 10, "700 to 1350 nm": 4.0}, "mean_interband_ε2_from_800_to_2500_nm": 30}, "structure": {"cell": {"a": 4.258, "b": 12.785, "c": 6.443}, "sites": [["Ti", "4k", 0, 0, 0.2393], ["Ti", "8n", 0, 0.3358, 0.2446], ["Cr", "2b", 0.5, 0, 0], ["Ir", "2c", 0.5, 0, 0.5], ["Ir", "4i", 0, 0.1672, 0], ["Ir", "4j", 0, 0.1672, 0.5]], "relaxed_in": "r²SCAN", "starting_structure": "a calculated one from the Alexandria database"}, "ground_state": {"method": "r²SCAN", "program": "dft", "energy_above_hull_meV_per_atom": 18, "magnetic_order": "none"}, "notes_on_the_results": {"notes": ["The free electrons' plasma energy is 4.31 eV (3.5 along a, 3.3 along b and 5.7 along c). The plasmon is given for light polarised along c, where the crystal conducts best. That polarisation's ε₁ first rises through zero at 1.26 eV, but with an ε₂ of 23 that is too damped to count as a plasmon. The lowest zero that is sharp, or has little loss, is the plasmon at 13.30 eV.", "Up to 8 eV, the mean ε₂ of the transitions between bands has a local peak of 36 at 2.0 eV. For light polarised along c, the ε₂ of the transitions between bands is already over 1 at 0.3 eV, the lowest energy that is looked at, so no onset is given. A clear window, in which it stays under 1 just above the plasmon, is looked for only where the plasmon lies under 5 eV.", "At 633 nm, depending on the polarisation, it reflects 61% along a, 62% along b and 56% along c, a contrast of 6 points.", "The absorption of a small sphere of it in water has no strong, clear peak between 0.5 and 5 eV, but rises to 34 μm² per μm³ by 5 eV. The sphere's plasmon needs ε₁ near −3.5 and a small ε₂.", "From 0.72 eV to 1.25 eV, ε₁ is negative for one polarisation and positive for another, and that is the widest of several such stretches. But to count as hyperbolic it has to be larger in size than ε₂ in both, and no such range is 0.05 eV wide. Within that stretch it comes nearest at 0.94 eV, where ε is 14 + 31i along a, 14 + 32i along b and −11 + 24i along c."]}, "run_times": {"this_property": ["r²SCAN single point with independent-particle optics (12 atoms, 320 k-points, 80-point k-mesh for the optics, 202 bands, k·p interpolation between the k-points): 2.3 min on 4 vCPUs (AMD EPYC)."]}}